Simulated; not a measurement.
{"formula": "Sr3Ni4Ir2As6", "space_group": "Immm", "property": "electric field gradients and quadrupole couplings", "method": {"name": "r²SCAN", "program": "our DFT code", "known_error": "These runs use's own PAW data, which differ from the ground state's."}, "notes": ["The gradients are for atoms at rest. Vzz is the tensor's principal value of largest size. A coupling is the size of eQVzz/h, for the isotope's tabulated quadrupole moment Q (Stone, IAEA, INDC(NDS)-0833, 2021). A site's number counts its element's sites in the structure's order.", "Spin–orbit coupling is left out, which can move the gradients at and beside Ir. In our tests it moved some heavy elements' by next to nothing, and Bi's in Bi₂Se₃ by over half."], "caution": "Some of these results are doubtful; see the notes after them.", "values": {"sites": {"Sr1": {"Vzz_1e21_V_per_m2": -4.8, "asymmetry": 0.53, "isotope": "87Sr", "quadrupole_coupling_size_MHz": 35.4, "highest_NQR_line_MHz": 5.76}, "Sr2": {"Vzz_1e21_V_per_m2": -0.83, "asymmetry": 0.69, "isotope": "87Sr", "quadrupole_coupling_size_MHz": 6.12, "highest_NQR_line_MHz": 0.979}, "Ni": {"Vzz_1e21_V_per_m2": 3.73, "asymmetry": 0.32, "isotope": "61Ni", "quadrupole_coupling_size_MHz": 14.6, "highest_NQR_line_MHz": 7.42}, "Ir": {"Vzz_1e21_V_per_m2": -8.39, "asymmetry": 0.83, "Vzz_axis": "along c", "isotope": "191Ir", "quadrupole_coupling_size_MHz": 165, "highest_NQR_line_MHz": 91.7}, "As1": {"Vzz_1e21_V_per_m2": -2.39, "asymmetry": 0.06, "isotope": "75As", "quadrupole_coupling_size_MHz": 18.0, "highest_NQR_line_MHz": 9.0}, "As2": {"Vzz_1e21_V_per_m2": 8.73, "asymmetry": 0.1, "isotope": "75As", "quadrupole_coupling_size_MHz": 65.6, "highest_NQR_line_MHz": 32.9}}}, "structure": {"cell": {"a": 4.119, "b": 11.144, "c": 12.488}, "sites": [["Sr", "2a", 0, 0, 0], ["Sr", "4i", 0, 0, 0.3292], ["Ni", "8l", 0, 0.2444, 0.1505], ["Ir", "4h", 0, 0.2546, 0.5], ["As", "4g", 0, 0.3618, 0], ["As", "8l", 0, 0.3477, 0.3198]], "relaxed_in": "r²SCAN", "starting_structure": "a calculated one, made by putting other elements into a structure from the Materials Project or the Crystallography Open Database and relaxing it with the learned potential PET-OMat"}, "ground_state": {"method": "r²SCAN", "program": "our DFT code", "energy_above_hull_meV_per_atom": 30, "magnetic_order": "none"}, "notes_on_the_results": {"notes": ["By Löwdin's projections in our DFT code, Ir's d orbitals hold 8.14 electrons, and dxy + dx²−y² − (dxz + dyz)/2 − dz² is +0.10, with z along the axis of Vzz. These counts move charge from anions to cations, so they compare only between sites with like neighbours, and to about 0.03 electron. A positive imbalance makes Vzz more positive, but uneven p orbitals, which aren't counted, often outweigh it.", "The gradient at Ir is less sure than the known error says.", "The gradient at Ni is less sure than the known error says. In our repeats of gradients over 0.3 × 10²¹ V/m² that passed our other checks, our DFT code's and VASP's sizes differed by over a quarter at 17 of 48 sites of Ni, against 4% of the sites of most other elements.", "At Sr1, Sr2, Ni, As1 and As2, a coarser mesh of k-points may change the gradient by up to a quarter, or by 0.04 × 10²¹ V/m² where it is small.", "Where the asymmetry is near 1, Vzz's sign and axis say little."]}, "run_times": {"this_property": ["Our DFT code, r²SCAN single point with electric field gradients (15 atoms, 648 k-points): 47 s on 4 vCPUs (AMD EPYC).", "Our DFT code, r²SCAN single point with electric field gradients on a coarser k-mesh as a check (15 atoms, 288 k-points): 95 s on 4 vCPUs (Intel Xeon).", "Our DFT code, r²SCAN single point (15 atoms, 288 k-points): 22 s on 16 vCPUs (AMD EPYC).", "Together these used 15 vCPU-minutes."]}}